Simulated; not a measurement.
{"formula": "Ni2Ir", "space_group": "I4/mmm", "property": "magnetic ground state among collinear orders", "method": {"name": "r²SCAN", "program": "dft", "known_error": "On metals of V to Ni other than oxides and halides in our tests, it told rightly whether a magnet has a net moment or is an antiferromagnet in 82 of 96, made strong magnets' net moments 14% too large on average, and gave moments to 13 of 22 that have no magnetic order. Its competing phases and elements may have used any of our builds. Put on one zero, their energies agreed within 0.13 meV per atom in nine of ten, but about one magnetic run in fifty ended in another state."}, "notes": ["The moments are spins alone, and a site's is that within a sphere whose radius is about 0.4 of its atom's shortest bond.", "The values with spin–orbit coupling rest on a further run, with no atom moved and the spins started along c. All the others leave it out.", "Moments that are too large can reverse the polarisation's sign, as they do in iron.", "In our tests r²SCAN made most magnetic metals' net moments too large, a few by over half. A weak moment can be several times too large, and even a large one may not be real."], "caution": "Some of these results are doubtful; see the notes after them.", "structure": {"cell": {"a": 2.609, "c": 10.603}, "sites": [["Ni", "4e", 0, 0, 0.3297], ["Ir", "2a", 0, 0, 0]], "relaxed_in": "r²SCAN", "starting_structure": "a calculated one from the Alexandria database"}, "values": {"magnetic_order": "ferromagnetic", "kind_of_order_is_decided_in_this_method": true, "net_moment_μB_per_formula_unit": 2.28, "magnetisation_T": 0.73, "site_moments_μB": {"Ni": 0.87, "Ir": 0.66}, "spin_polarisation_at_fermi_level_percent": -37, "with_spin_orbit": {"sizes_of_spin_moments_μB": {"Ni": 0.84, "Ir": 0.6}, "net_spin_moment_μB_per_formula_unit": 2.16}, "without_it_on_the_same_k_points": {"sizes_of_spin_moments_μB": {"Ni": 0.87, "Ir": 0.66}, "net_spin_moment_μB_per_formula_unit": 2.27}, "list_of_orders": [{"order": "parallel spins", "energy_meV_per_magnetic_atom": 0}, {"order": "spins opposed in half of the Ni–Ni pairs at 2.50 Å and none at 2.61 Å", "energy_meV_per_magnetic_atom": 24}, {"order": "no moments", "energy_meV_per_magnetic_atom": 38}, {"order": "spins opposed in all of the Ni–Ni pairs at 2.50 Å and none at 2.61 Å (0.4 μB on Ni and 0.3 μB on Ir)", "energy_meV_per_magnetic_atom": 43}]}, "ground_state": {"method": "r²SCAN", "program": "dft", "energy_above_hull_meV_per_atom": 73}, "notes_on_the_results": {"notes": ["By their coarse meshes of k-points, the list's energies can be several meV off.", "The polarisation is averaged over about 0.1 eV, and is negative since it favours the minority spin.", "Another structure of this formula, one from Alexandria in space group Cmcm, lies 26 meV per atom below the crystal.", "This is the lowest state found from 12 collinear starts. The list's distances and energies, per Ni or Ir atom, are from rougher runs with fewer k-points, on the structure relaxed from parallel spins. With the two compared states relaxed and with the full k-points, the best other state of short period (spins opposed in all of the pairs at 2.50 Å and none at 2.61 Å) lies 32 meV per Ni or Ir atom higher. An order that turns over less often, as with two layers up and two down, or unevenly, as with one spin in four, lies closer to parallel spins, at +22 meV per Ni or Ir atom with the full k-points, but isn't counted as the best other state. The list leaves out further states, from +43 up."]}}